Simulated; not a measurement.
{"series": "Ions by the loss of Cl from PClX, in the gas", "what_changes": "the ligand X", "about": "These values are gathered from the members' own records, and the series may have further members that aren't given here. A pair of members is compared in the methods that have both. The methods disagree on it if two put it in opposite orders, each by more than any stated margin, and it's otherwise too close to tell if one is within that margin. Signs are counted likewise. A percentage is null where the mean size is within the margin. Agreement between methods doesn't show that they're right.", "quantities": [{"quantity": "the threshold at 0 K of dissociative attachment, with the electron on what is lost, in eV", "methods_and_checks": ["A threshold is the least energy that an electron has to bring for the parts at rest, with no barrier or resonance calculated, and a negative one means that the step gives out energy. Single points in PySCF, in a triple-zeta basis with diffuse functions (quadruple zeta for CCSD(T)), on ωB97X-D3(BJ) structures, with a shared spin–orbit shift and, unless the value is vertical, zero-point energy. A member may never have been made. Each ion has the lowest form that any start reached. Other isomers weren't searched for, and may lie lower. Thresholds of attachment aren't checked against measurements."], "members": [{"member": "e⁻ + PHCl → PH + Cl⁻ (X = H)", "ωB97M-V": -0.18, "PBE0-D3(BJ)": -0.14, "r²SCAN-D4": -0.19, "B2GP-PLYP-D3(BJ)": -0.27, "CCSD(T)": -0.3}, {"member": "e⁻ + PFCl → PF + Cl⁻ (X = F)", "ωB97M-V": 0.01, "PBE0-D3(BJ)": 0.04, "r²SCAN-D4": 0.01, "B2GP-PLYP-D3(BJ)": -0.09, "CCSD(T)": -0.11}, {"member": "e⁻ + PCl2 → PCl + Cl⁻ (X = Cl)", "ωB97M-V": -0.19, "PBE0-D3(BJ)": -0.15, "r²SCAN-D4": -0.19, "B2GP-PLYP-D3(BJ)": -0.27, "CCSD(T)": -0.3}], "agreement": {"margin": 0.05, "all methods": {"on_each_member's_sign": {"agree": 2, "disagree": 0, "too_close_to_tell": 1}, "on_each_pair's_order": {"agree": 2, "disagree": 0, "too_close_to_tell": 1}}, "PBE0-D3(BJ) against ωB97M-V": {"on_each_member's_sign": {"agree": 2, "disagree": 0, "too_close_to_tell": 1}, "on_each_pair's_order": {"agree": 2, "disagree": 0, "too_close_to_tell": 1}, "mean_difference": 0.0367, "mean_absolute_difference_as_percent_of_the_mean_size": 28.9, "mean_absolute_difference_in_changes_between_members_as_percent_of_their_mean_size": 5.0}, "r²SCAN-D4 against ωB97M-V": {"on_each_member's_sign": {"agree": 2, "disagree": 0, "too_close_to_tell": 1}, "on_each_pair's_order": {"agree": 2, "disagree": 0, "too_close_to_tell": 1}, "mean_difference": -0.00333, "mean_absolute_difference_as_percent_of_the_mean_size": 2.6, "mean_absolute_difference_in_changes_between_members_as_percent_of_their_mean_size": 5.0}, "B2GP-PLYP-D3(BJ) against ωB97M-V": {"on_each_member's_sign": {"agree": 2, "disagree": 0, "too_close_to_tell": 1}, "on_each_pair's_order": {"agree": 2, "disagree": 0, "too_close_to_tell": 1}, "mean_difference": -0.09, "mean_absolute_difference_as_percent_of_the_mean_size": 71.1, "mean_absolute_difference_in_changes_between_members_as_percent_of_their_mean_size": 10.0}, "CCSD(T) against ωB97M-V": {"on_each_member's_sign": {"agree": 2, "disagree": 0, "too_close_to_tell": 1}, "on_each_pair's_order": {"agree": 2, "disagree": 0, "too_close_to_tell": 1}, "mean_difference": -0.117, "mean_absolute_difference_as_percent_of_the_mean_size": 92.1, "mean_absolute_difference_in_changes_between_members_as_percent_of_their_mean_size": 5.0}}}, {"quantity": "the threshold at 0 K of dissociative ionisation, in eV", "methods_and_checks": ["A threshold is the least energy that an electron has to bring for the parts at rest, with no barrier or resonance calculated, and a negative one means that the step gives out energy. Single points in PySCF, in a triple-zeta basis with diffuse functions (quadruple zeta for CCSD(T)), on ωB97X-D3(BJ) structures, with a shared spin–orbit shift and, unless the value is vertical, zero-point energy. A member may never have been made. Each ion has the lowest form that any start reached. Other isomers weren't searched for, and may lie lower. The check that follows covers only the members that are marked as within it. On 16 measured thresholds of dissociative ionisation (of halomethanes, three hydrides and three carbonyls), ωB97M-V is off by a mean of 0.25 eV (2.1%), which passes the limit of 3% that was set beforehand, as do its trends."], "members": [{"member": "e⁻ + PHCl → PH⁺ + Cl + 2 e⁻ (X = H)", "ωB97M-V": 13.37, "PBE0-D3(BJ)": 13.63, "r²SCAN-D4": 13.77, "B2GP-PLYP-D3(BJ)": 13.3, "CCSD(T)": 13.36}, {"member": "e⁻ + PCl2 → PCl⁺ + Cl + 2 e⁻ (X = Cl)", "ωB97M-V": 12.43, "PBE0-D3(BJ)": 12.64, "r²SCAN-D4": 12.69, "B2GP-PLYP-D3(BJ)": 12.39, "CCSD(T)": 12.4}], "agreement": {"margin": 0.05, "all methods": {"on_each_member's_sign": {"agree": 2, "disagree": 0}, "on_each_pair's_order": {"agree": 1, "disagree": 0}}, "PBE0-D3(BJ) against ωB97M-V": {"on_each_member's_sign": {"agree": 2, "disagree": 0}, "on_each_pair's_order": {"agree": 1, "disagree": 0}, "mean_difference": 0.235, "mean_absolute_difference_as_percent_of_the_mean_size": 1.8, "mean_absolute_difference_in_changes_between_members_as_percent_of_their_mean_size": 5.3}, "r²SCAN-D4 against ωB97M-V": {"on_each_member's_sign": {"agree": 2, "disagree": 0}, "on_each_pair's_order": {"agree": 1, "disagree": 0}, "mean_difference": 0.33, "mean_absolute_difference_as_percent_of_the_mean_size": 2.6, "mean_absolute_difference_in_changes_between_members_as_percent_of_their_mean_size": 14.9}, "B2GP-PLYP-D3(BJ) against ωB97M-V": {"on_each_member's_sign": {"agree": 2, "disagree": 0}, "on_each_pair's_order": {"agree": 1, "disagree": 0}, "mean_difference": -0.055, "mean_absolute_difference_as_percent_of_the_mean_size": 0.4, "mean_absolute_difference_in_changes_between_members_as_percent_of_their_mean_size": 3.2}, "CCSD(T) against ωB97M-V": {"on_each_member's_sign": {"agree": 2, "disagree": 0}, "on_each_pair's_order": {"agree": 1, "disagree": 0}, "mean_difference": -0.02, "mean_absolute_difference_as_percent_of_the_mean_size": 0.2, "mean_absolute_difference_in_changes_between_members_as_percent_of_their_mean_size": 2.1}}}, {"quantity": "the threshold at 0 K of dissociative attachment, with the electron on what remains, in eV", "methods_and_checks": ["A threshold is the least energy that an electron has to bring for the parts at rest, with no barrier or resonance calculated, and a negative one means that the step gives out energy. Single points in PySCF, in a triple-zeta basis with diffuse functions (quadruple zeta for CCSD(T)), on ωB97X-D3(BJ) structures, with a shared spin–orbit shift and, unless the value is vertical, zero-point energy. A member may never have been made. Each ion has the lowest form that any start reached. Other isomers weren't searched for, and may lie lower. Thresholds of attachment aren't checked against measurements."], "members": [{"member": "e⁻ + PHCl → PH⁻ + Cl (X = H)", "ωB97M-V": 2.39, "PBE0-D3(BJ)": 2.42, "r²SCAN-D4": 2.4, "B2GP-PLYP-D3(BJ)": 2.34, "CCSD(T)": 2.26}, {"member": "e⁻ + PCl2 → PCl⁻ + Cl (X = Cl)", "ωB97M-V": 2.22, "PBE0-D3(BJ)": 2.29, "r²SCAN-D4": 2.32, "B2GP-PLYP-D3(BJ)": 2.17, "CCSD(T)": 2.09}], "agreement": {"margin": 0.05, "all methods": {"on_each_member's_sign": {"agree": 2, "disagree": 0}, "on_each_pair's_order": {"agree": 1, "disagree": 0}}, "PBE0-D3(BJ) against ωB97M-V": {"on_each_member's_sign": {"agree": 2, "disagree": 0}, "on_each_pair's_order": {"agree": 1, "disagree": 0}, "mean_difference": 0.05, "mean_absolute_difference_as_percent_of_the_mean_size": 2.2, "mean_absolute_difference_in_changes_between_members_as_percent_of_their_mean_size": 23.5}, "r²SCAN-D4 against ωB97M-V": {"on_each_member's_sign": {"agree": 2, "disagree": 0}, "on_each_pair's_order": {"agree": 1, "disagree": 0}, "mean_difference": 0.055, "mean_absolute_difference_as_percent_of_the_mean_size": 2.4, "mean_absolute_difference_in_changes_between_members_as_percent_of_their_mean_size": 52.9}, "B2GP-PLYP-D3(BJ) against ωB97M-V": {"on_each_member's_sign": {"agree": 2, "disagree": 0}, "on_each_pair's_order": {"agree": 1, "disagree": 0}, "mean_difference": -0.05, "mean_absolute_difference_as_percent_of_the_mean_size": 2.2, "mean_absolute_difference_in_changes_between_members_as_percent_of_their_mean_size": 0.0}, "CCSD(T) against ωB97M-V": {"on_each_member's_sign": {"agree": 2, "disagree": 0}, "on_each_pair's_order": {"agree": 1, "disagree": 0}, "mean_difference": -0.13, "mean_absolute_difference_as_percent_of_the_mean_size": 5.6, "mean_absolute_difference_in_changes_between_members_as_percent_of_their_mean_size": 0.0}}}]}